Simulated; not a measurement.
{"formula": "SrCa3Te4", "space_group": "Cmmm", "property": "point defect", "of": {"defect": "N on Te's site", "site": ["Te", "4i", 0, 0.2543, 0]}, "method": {"name": "r²SCAN+rVV10 supercell at one k-point, searched from several starting structures in PBEsol, corrected for its size, and set against HSE06's band edges", "program": "VASP 6.6.1, with our DFT code for the band edges and the permittivity, and pydefect 0.10.1 for the correction", "known_error": "Twenty-four acceptors' levels were 0.26 eV from measured ones on average, and mostly too deep, and localised holes were up to 0.8 eV too deep; formation energies were 0.5 eV off for Schottky and Frenkel pairs, nearly all in halides, and a like calculation of neutral oxygen vacancies was 0.8 eV off."}, "notes": ["N₂ is taken as no richer than at 1000 K and 1 bar, and all else is at 0 K.", "The remaining notes are on the crystal's structure and ground state.", "The gap in r²SCAN+rVV10 is typically 20 to 30% too narrow, by our tests.", "With spin–orbit coupling a gap in r²SCAN+rVV10 is usually too narrow, so it needn't be nearer the real one than the gap without."], "caution": "Some of these results are doubtful; see the notes after them.", "structure": {"cell": {"a": 9.095, "b": 12.858, "c": 4.545}, "sites": [["Sr", "2a", 0, 0, 0], ["Ca", "2b", 0.5, 0, 0], ["Ca", "4f", 0.25, 0.25, 0.5], ["Te", "4h", 0.2586, 0, 0.5], ["Te", "4i", 0, 0.2543, 0]], "relaxed_in": "r²SCAN+rVV10", "starting_structure": "a calculated one from the Alexandria database"}, "values": {"host_band_gap_eV": 2.31, "stable_charges": [1, 0, -1], "transition_levels": [{"charges": "+1/0", "above_valence_band_eV": 0.3, "below_conduction_band_eV": 2.02}, {"charges": "0/-1", "above_valence_band_eV": 0.46, "below_conduction_band_eV": 1.85, "kind": "hole localised at the defect"}], "formation_energy_with_fermi_level_at_valence_band_top_eV": {"+1": 2.57, "0": 2.87, "-1": 3.33}, "formation_energy_with_fermi_level_in_mid_gap_eV": 2.17, "growth_for_these_energies": {"favours_the_defect": "most", "chemical_potentials_from_elements_at_0_K_eV": {"N": -1.03, "Te": -2.6}, "in_equilibrium_with": ["the phases into which the crystal would decompose, in its place", "N₂ gas at 1000 K and 1 bar", "solid CaTe from the Materials Project", "solid Ca₆N₂Te₃ from the Materials Project"]}, "unpaired_electrons": {"+1": 0, "0": 1, "-1": 0}, "capture_of_a_carrier": {"charge_before": 0, "captures": "electron", "zero_phonon_line_eV": 1.85, "relaxation_energy_eV": 0.56, "mean_phonon_energy_meV": 23, "huang_rhys_factor": 24.4, "classical_barrier_to_nonradiative_capture_eV": 0.75, "emission_peak_if_radiative_eV": 1.3, "emission_width_at_300_K_eV": 0.41}}, "ground_state": {"method": "r²SCAN+rVV10", "program": "our DFT code", "energy_above_hull_meV_per_atom": 9, "magnetic_order": "none"}, "notes_on_the_results": {"notes": ["Charges from +3 to −1 were calculated, in a supercell of 48 atoms whose images lie 12.0 Å apart. There, at one mean-value k-point, away from Γ, VASP relaxed 18 defect structures with PBEsol, and then, with r²SCAN+rVV10, the best at each charge that the defect held. A relaxation stops, often at its first step in the second functional, once it is predicted to gain under 4 meV more in the first or 8 meV in the second, and that gain is counted. One that runs out of steps may have up to 50 meV left. The size correction (after Kumagai and Oba) uses a static permittivity of 11.2. Of two sites it is on the one that is lowest at a charge of −1, by 0.09 eV in PBEsol. Its other charges were started only there, and on another site its levels may differ.", "Aligned by the mean electrostatic potential, HSE06's valence-band top lies 0.24 eV below r²SCAN+rVV10's, and its conduction-band bottom 0.16 eV above r²SCAN+rVV10's, whose gap is 1.91 eV with the supercell's settings. These values leave out spin–orbit coupling, which narrows the ground state's gap by 0.27 eV. Unless it is said below, a deep level stays put while those edges move, so its depth changes by that edge's shift.", "At the level (0/−1) the hole is localised on a single N (one with 4 Ca neighbours). Its energy is taken from the orbital that it empties, in the distorted cell with that orbital filled, since r²SCAN would spread it out, and moves with the valence-band top from r²SCAN to HSE06.", "At a charge of −1, it has 4 Ca at 2.34 to 2.39 Å, where Te had 5 Ca at 3.16 to 3.22 Å and 1 Sr at 3.27 Å (of which 1 Sr is now 3.58 Å away and 1 Ca is now 3.85 Å away), and lies 0.5 Å off the site, and 2 Ca atoms have moved 0.9 Å towards the defect's site. At a charge of +1, it has 1 Te at 2.09 Å, 2 Ca at 2.26 Å and 1 Sr at 2.54 Å, where Te had 5 Ca at 3.16 to 3.22 Å and 1 Sr at 3.27 Å (of which 1 Sr is now 5.94 Å away and 3 Ca are now 4.06 to 6.06 Å away), and lies 3.1 Å off the site. At a charge of 0 the defect has the localised hole. 72% of its orbital is on one N, with 7% on one Ca nearby. The N's 4 bonds to Ca, of 2.34 to 2.39 Å, lengthen by between 0.08 and 0.16 Å.", "These energies put the crystal 9 meV per atom above its competing phases of other formulas, which is within the functional's error, so it is taken as level with them, which narrows the chemical potentials' range or fixes them.", "At a charge of 0 the defect can capture an electron from the conduction-band bottom, which frees 1.85 eV. The atoms then move, by 3.4 amu^½ Å in mass-weighted distance, and give 0.56 eV to phonons, so the emission peaks at 1.30 eV. Of that relaxation, 0.16 eV is the correction for the cell's size, mostly for the ions' polarisation beyond it. The motion and its forces are only those within the cell. By the forces that set off that motion, the phonons' mean energy is 23 meV, and so the Huang–Rhys factor is 24. That makes the band 0.27 eV wide at half its height in the cold, and 0.41 eV at 300 K. The two states' parabolas cross 0.75 eV up, which is the classical barrier to capture without light. Any error in HSE06's gap passes into these energies. Stiff modes rule the phonons' mean energy, so the Huang–Rhys factor is a lower bound. In our tests in GaN, this method's emission peaks were 0.15 to 0.9 eV too low.", "These further numbers aren't settled. A state at a charge of +2 isn't counted, since this method can't put a further, loosely held hole on the same footing as the trapped first one. If it is counted, then by r²SCAN+rVV10's own states, at +3, +2, +1, 0 and −1, without the trapped one, (+2/+1) lies 0.10 eV above the valence-band top.", "The charge 0 is stable by only 0.08 eV, which is within this method's error, so it may not be stable at all. At a charge of +1 it has moved so far that it is really an interstitial beside a vacancy. Only the nearest neighbours are listed, so longer bonds may be left out."]}, "run_times": {"this_property": ["Our DFT code, r²SCAN single point, 2 runs (8 atoms): 9 s (32 k-points) and 18 s (128 k-points) on 4 vCPUs (AMD EPYC).", "Our DFT code, r²SCAN single point with band energies, 2 runs (8 atoms, 32 k-points): 10 s (bands at 15 k-points) and 16 s (bands at 63 k-points) on 4 vCPUs (AMD EPYC).", "Our DFT code, HSE06 single point with band energies (8 atoms, 45 k-points, bands at 1 k-point): 47 s on 16 vCPUs (Intel Xeon).", "Our DFT code, r²SCAN single point with band energies (8 atoms, 105 k-points, bands at 4 k-points): 10 s on 4 vCPUs (Intel Xeon).", "Our DFT code, r²SCAN DFPT Γ-point phonons, permittivity and Born charges with their ground state (8 atoms, 54 k-points, further k-points of its own for the field's response): 1.9 min on 16 vCPUs (Intel Xeon).", "pydefect, finite-size charge corrections, 26 runs: 1 to 3 s each on 4 vCPUs, summing to 52 s.", "Its runs, timed or not, include those on the perfect crystal, and any on an element, but not those behind its hull of competing phases."]}}